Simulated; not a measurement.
{"formula": "V3W3Al", "space_group": "P-1", "property": "relaxed structure and formation energy", "method": {"name": "r²SCAN", "program": "dft", "known_error": "On magnetic metals in our tests, it missed measured formation enthalpies by 0.08 eV per atom and volumes by 2% on average. Its competing phases and elements may have used any of our builds. Put on one zero, their energies agreed within 0.13 meV per atom in nine of ten, but about one magnetic run in fifty ended in another state."}, "notes": ["A learned potential took the relaxation's first steps, and DFT finished it. No distortion of lower symmetry was looked for, except any that an order of spins or orbitals brings, so the crystal may be unstable against one.", "The values with spin–orbit coupling rest on a further run, with no atom moved and the spins started along c. All the others leave it out.", "The hull is built from a list of measured and predicted phases of these elements, in the same method. Most of those were relaxed by a learned potential and then loosely by DFT, which in a few left the potential's cell as it was.", "In our tests the cohesive energies of 22 transition metals missed by 0.4 eV per atom on average, and a compound carries its elements' errors in proportion.", "The states at the Fermi level are averaged over about 0.1 eV.", "A label such as V1 counts that element's sites, in the structure's order.", "The formation energy is relative to bcc V, bcc W and fcc Al.", "Our list of phases has no other structure of this formula, so none was compared."], "caution": "Some of these results are doubtful; see the notes after them.", "structure": {"cell": {"a": 5.091, "b": 6.738, "c": 6.745, "alpha": 99.08, "beta": 101.98, "gamma": 110.57}, "sites": [["V", "2i", 0.0839, 0.4662, 0.3215], ["V", "2i", 0.2135, 0.4005, 0.961], ["V", "2i", 0.3415, 0.8109, 0.108], ["W", "2i", 0.0915, 0.9686, 0.8297], ["W", "2i", 0.2117, 0.8915, 0.4577], ["W", "2i", 0.3563, 0.324, 0.6083], ["Al", "2i", 0.4989, 0.2447, 0.2401]], "relaxed_in": "r²SCAN", "before_relaxation": {"source": "a calculated one from the Alexandria database", "space_group": "P-1", "cell": {"a": 5.118, "b": 6.761, "c": 6.785, "alpha": 99.04, "beta": 102.03, "gamma": 110.47}, "sites": [["V", "2i", 0.0826, 0.4661, 0.3209], ["V", "2i", 0.2137, 0.4014, 0.9607], ["V", "2i", 0.3414, 0.8107, 0.1083], ["W", "2i", 0.0912, 0.9686, 0.8299], ["W", "2i", 0.212, 0.8911, 0.458], ["W", "2i", 0.3575, 0.3242, 0.6083], ["Al", "2i", 0.4986, 0.2448, 0.2389]]}}, "values": {"formation_energy_eV_per_atom": -0.066, "energy_above_hull_meV_per_atom": 111, "cohesive_energy_eV_per_atom": 6.0, "band_gap_eV": 0.0, "states_at_fermi_level_per_eV_per_atom": 0.84, "unenhanced_sommerfeld_coefficient_mJ_per_K2_per_mol_of_atoms": 1.97, "density_g_per_cm3": 11.84, "volume_Å3_per_atom": 14.65, "magnetic_order": "antiferromagnetic", "kind_of_order_is_decided_in_this_method": false, "net_moment_μB_per_formula_unit": 0.0, "formation_energy_with_spin_orbit_eV_per_atom": -0.059, "band_gap_with_spin_orbit_eV": 0.0, "states_at_fermi_level_with_spin_orbit_per_eV_per_atom": 0.84, "dimensions_of_bonding": 3, "is_polar": false, "nearest_neighbours_Å": {"V–V": 2.58, "V–W": 2.6, "V–Al": 2.65}, "neighbours": {"V1": "6 W (4 at 2.60 to 2.69 and 2 at 3.11 to 3.13 Å), 5 V at 2.65 to 3.07 Å and 3 Al (1 at 2.71, 1 at 3.07 and 1 at 3.12 Å)", "V2": "7 V (5 at 2.58 to 2.66 and 2 at 3.02 to 3.14 Å), 5 W (2 at 2.65 to 2.71 and 3 at 3.04 to 3.15 Å) and 2 Al at 2.71 and 3.01 Å", "V3": "6 V (2 at 2.58 and 4 at 2.98 to 3.24 Å), 6 W (4 at 2.61 to 2.68 and 2 at 3.12 to 3.15 Å) and 2 Al at 2.65 and 2.69 Å", "W1": "6 V (4 at 2.62 to 2.71 and 2 at 3.12 to 3.15 Å), 5 W (3 at 2.68 to 2.72 and 2 at 3.08 to 3.17 Å) and 3 Al (1 at 2.74, 1 at 2.95 and 1 at 2.99 Å)", "W2": "5 V (2 at 2.61 to 2.66 and 3 at 3.04 to 3.15 Å), 7 W (5 at 2.64 to 2.72 and 2 at 3.09 to 3.10 Å) and 2 Al at 2.73 and 3.08 Å", "W3": "6 V (4 at 2.60 to 2.68 and 2 at 3.08 to 3.11 Å), 6 W (2 at 2.64 to 2.70 and 4 at 3.07 to 3.17 Å) and 2 Al at 2.70 and 2.75 Å", "Al": "7 V at 2.65 to 3.12 Å and 7 W at 2.70 to 3.08 Å"}, "lowest_mixture_of_other_formulas": [{"formula": "V2W7", "space_group": "P-3m1", "share_of_atoms": 0.551, "formation_energy_eV_per_atom": -0.087, "structure_is_by_analogy": true}, {"formula": "V3Al", "space_group": "Fm-3m", "share_of_atoms": 0.327, "formation_energy_eV_per_atom": -0.278, "structure_is_from": "our own calculations"}, {"formula": "VAl", "space_group": "Cmmm", "share_of_atoms": 0.122, "formation_energy_eV_per_atom": -0.31, "structure_is_from": "the Materials Project"}], "energy_above_that_mixture_meV_per_atom": 111}, "notes_on_the_results": {"notes": ["The magnetic order is undecided, since the lowest states are too close to rank with confidence. DFT often gives a metal weak moments that the real one lacks, so this one's may not be real."]}, "run_times": {"relaxation_and_ground_state": ["The learned potential PET-OMat, first guess at the structure, which DFT may not use (14 atoms): 10 s on 4 vCPUs (Intel Xeon).", "r²SCAN single point, 16 runs: from 10 s (14 atoms, 192 k-points, light settings) to 3.0 min (14 atoms, 480 k-points, spin-polarised) on 16 vCPUs (Intel Xeon), summing to 12 min.", "r²SCAN relaxation (14 atoms, 210 k-points, 7 steps): 36 s on 16 vCPUs (Intel Xeon).", "r²SCAN single point with band energies (14 atoms, 480 k-points, bands at 554 k-points, spin-polarised): 3.4 min on 16 vCPUs (Intel Xeon).", "r²SCAN single point with density of states (14 atoms, 96 k-points, 768-point k-mesh for the density of states, spin-polarised): 80 s on 16 vCPUs (Intel Xeon).", "r²SCAN+SOC single point with density of states (14 atoms, 96 k-points, 768-point k-mesh for the density of states): 6.0 min on 16 vCPUs (Intel Xeon).", "Together these used 6.1 vCPU-hours."]}}